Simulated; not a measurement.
{"formula": "LiZn(SO4)F", "space_group": "Pnma", "property": "effective masses", "method": {"name": "r²SCAN without spin–orbit coupling or phonons, as the bare bands' conductivity masses, averaged over each edge's carriers at 300 K", "program": "The DFT code and BoltzTraP2 26.3.1", "known_error": "In our tests against HSE06 with spin–orbit coupling, r²SCAN's mean masses were 8% off for the electrons of 12 semiconductors and 13% off for the holes of nine, which were mostly too light."}, "notes": ["A carrier's mass is the harmonic mean over directions.", "The distance to the next band is the least at one k-point, among the states within 0.1 eV of the edge.", "Coordinates of k are in the reciprocal axes of the conventional cell.", "The remaining notes are on the crystal's structure and ground state.", "The gap in r²SCAN is typically 20 to 30% too narrow, by our tests."], "structure": {"cell": {"a": 7.374, "b": 6.298, "c": 7.459}, "sites": [["Li", "4a", 0, 0, 0], ["Zn", "4c", 0.1378, 0.25, 0.2926], ["S", "4c", 0.3663, 0.25, 0.8556], ["O", "4c", 0.0326, 0.25, 0.5367], ["O", "4c", 0.2029, 0.25, 0.9696], ["O", "8d", 0.1348, 0.5618, 0.2355], ["F", "4c", 0.3984, 0.25, 0.3612]], "relaxed_in": "r²SCAN", "starting_structure": "a calculated one from the Materials Project"}, "values": {"electron_mass_mₑ": 0.53, "electron_masses_by_direction_mₑ": {"along b": 0.41, "along a": 0.61, "along c": 0.65}, "electron_density_of_states_mass_mₑ": 0.54, "effective_density_of_conduction_states_at_300_K_per_cm3": 9.9e+18, "conduction_bottom_at": "Γ", "distance_to_the_next_conduction_band_eV": 1.41, "hole_mass_mₑ": 1.9, "hole_masses_by_direction_mₑ": {"along b": 0.93, "along a": 3.0, "along c": 7.2}, "hole_density_of_states_mass_mₑ": 3.9, "effective_density_of_valence_states_at_300_K_per_cm3": 1.9e+20, "valence_top_at": "zone-boundary point k = (0, 0.5, 0)", "distance_to_the_next_valence_band_eV": 0.0}, "ground_state": {"method": "r²SCAN", "program": "dft", "energy_above_hull_meV_per_atom": 0, "magnetic_order": "none"}, "notes_on_the_results": {"notes": ["Two bands meet at the valence top."]}, "run_times": {"this_property": ["r²SCAN single point with band energies, 6 runs (32 atoms, 36 k-points): from 10 s (bands at 39 k-points) to 31 s (bands at 320 k-points) on 16 vCPUs (AMD EPYC), summing to 2.2 min.", "r²SCAN single point with band energies (32 atoms, 36 k-points, bands at 1 k-point): 12 s on 4 vCPUs (AMD EPYC).", "BoltzTraP2, band interpolation and Boltzmann transport (32 atoms, 7 bands, 507 irreducible k-points): 13 s on 4 vCPUs (AMD EPYC).", "Together these used 36 vCPU-minutes."]}}